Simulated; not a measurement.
{"formula": "Hf2Co2Zn", "space_group": "Immm", "property": "relaxed structure and formation energy", "method": {"name": "r²SCAN", "program": "dft", "known_error": "On magnetic metals in our tests, it missed measured formation enthalpies by 0.08 eV per atom and volumes by 2% on average. Its competing phases and elements may have used any of our builds. Put on one zero, their energies agreed within 0.13 meV per atom in nine of ten, but about one magnetic run in fifty ended in another state."}, "notes": ["A learned potential took the relaxation's first steps, and DFT finished it. No distortion of lower symmetry was looked for, except any that an order of spins or orbitals brings, so the crystal may be unstable against one.", "The values with spin–orbit coupling rest on a further run, with no atom moved and the spins started along c. All the others leave it out.", "The hull is built from a list of measured and predicted phases of these elements, in the same method. Most of those were relaxed by a learned potential and then loosely by DFT, which in a few left the potential's cell as it was.", "In our tests the cohesive energies of 22 transition metals missed by 0.4 eV per atom on average, and a compound carries its elements' errors in proportion.", "The states at the Fermi level are averaged over about 0.1 eV.", "The formation energy is relative to hcp Hf, ferromagnetic fcc Co (lower in r²SCAN than its usual form) and hcp Zn.", "Our list of phases has no other structure of this formula, so none was compared.", "r²SCAN puts the magnetic metals Cr, Fe and Co too low in energy beside many of their compounds, so one that has been made can seem unstable, most of all where that element is among its competing phases. In our tests, the formation energies of CoSb, Co₂P, Zr₂Co, HfCo₂, FeGe, FeSi and Cr₃Si lay about 0.1 to 0.2 eV per atom above measured ones, but those of Pt's alloys with Cr or Fe (CrPt₃, FePt, FePt₃ and Fe₃Pt) lay about as far below.", "r²SCAN can give a metal moments that are too large, or that the real one lacks, and can choose the wrong order."], "caution": "Some of these results are doubtful; see the notes after them.", "values": {"formation_energy_eV_per_atom": -0.29, "energy_above_hull_meV_per_atom": 60, "cohesive_energy_eV_per_atom": 5.02, "band_gap_eV": 0.0, "states_at_fermi_level_per_eV_per_atom": 0.49, "unenhanced_sommerfeld_coefficient_mJ_per_K2_per_mol_of_atoms": 1.15, "density_g_per_cm3": 11.63, "volume_Å3_per_atom": 15.42, "magnetic_order": "antiferromagnetic", "kind_of_order_is_decided_in_this_method": false, "net_moment_μB_per_formula_unit": 0.0, "formation_energy_with_spin_orbit_eV_per_atom": -0.294, "band_gap_with_spin_orbit_eV": 0.0, "states_at_fermi_level_with_spin_orbit_per_eV_per_atom": 0.49, "dimensions_of_bonding": 3, "is_polar": false, "nearest_neighbours_Å": {"Co–Co": 2.22, "Co–Zn": 2.5, "Hf–Co": 2.6}, "neighbours": {"Hf": "6 Co (2 at 2.60 and 4 at 2.79 Å), 4 Zn (2 at 2.97 and 2 at 2.98 Å) and 5 Hf (1 at 3.08 and 4 at 3.33 Å)", "Co": "1 Co at 2.22 Å, 2 Zn at 2.50 Å and 6 Hf (2 at 2.60 and 4 at 2.79 Å)", "Zn": "4 Co at 2.50 Å and 8 Hf (4 at 2.97 and 4 at 2.98 Å)"}, "lowest_mixture_of_other_formulas": [{"formula": "HfCoZn", "space_group": "Cmcm", "share_of_atoms": 0.6, "formation_energy_eV_per_atom": -0.308, "structure_is_from": "Alexandria"}, {"formula": "HfCo", "space_group": "Pm-3m", "share_of_atoms": 0.4, "formation_energy_eV_per_atom": -0.412, "structure_is_from": "the Materials Project"}], "energy_above_that_mixture_meV_per_atom": 60}, "structure": {"cell": {"a": 4.082, "b": 5.106, "c": 7.399}, "sites": [["Hf", "4i", 0, 0, 0.2918], ["Co", "4g", 0, 0.2829, 0], ["Zn", "2b", 0, 0.5, 0.5]], "relaxed_in": "r²SCAN", "before_relaxation": {"source": "a calculated one, made by putting other elements into a structure from the Materials Project or the Crystallography Open Database and relaxing it with the learned potential PET-OMat", "space_group": "Immm", "cell": {"a": 4.019, "b": 5.225, "c": 7.392}, "sites": [["Hf", "4i", 0, 0, 0.2939], ["Co", "4g", 0, 0.2783, 0], ["Zn", "2b", 0, 0.5, 0.5]]}}, "notes_on_the_results": {"notes": ["The relaxed crystal is itself among the listed phases, one from OQMD.", "The magnetic order is undecided, since the lowest states are too close to rank with confidence."]}, "run_times": {"relaxation_and_ground_state": ["The learned potential PET-OMat, first guess at the structure, which DFT may not use (5 atoms): 7 s on 4 vCPUs (Intel Xeon).", "r²SCAN single point, 13 runs: from 8 s (5 atoms, 576 k-points, light settings) to 6.7 min (20 atoms, 300 k-points, spin-polarised) on 4 vCPUs (Intel Xeon), summing to 13 min.", "r²SCAN relaxation, 3 runs (spin-polarised): from 44 s (5 atoms, 576 k-points, 6 steps) to 16 min (20 atoms, 126 k-points, 8 steps) on 4 vCPUs (Intel Xeon), summing to 18 min.", "r²SCAN relaxation (20 atoms, 300 k-points, spin-polarised, 5 steps): 2.0 min on 16 vCPUs (Intel Xeon 6975P-C).", "r²SCAN single point, 4 runs (spin-polarised, light settings): from 93 s (10 atoms, 288 k-points) to 3.5 min (20 atoms, 144 k-points) on 4 vCPUs (Intel Xeon), summing to 11 min.", "r²SCAN single point with band energies (10 atoms, 576 k-points, bands at 270 k-points, spin-polarised): 96 s on 4 vCPUs (AMD EPYC 9R45).", "r²SCAN single point with density of states (10 atoms, 120 k-points, 960-point k-mesh for the density of states, spin-polarised): 29 s on 4 vCPUs (Intel Xeon 6975P-C).", "r²SCAN+SOC single point with density of states (10 atoms, 120 k-points, 960-point k-mesh for the density of states): 3.5 min on 4 vCPUs (Intel Xeon Platinum 8488C).", "Together these used 3.7 vCPU-hours."]}}